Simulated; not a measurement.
{"formula": "Li5InBr8", "space_group": "F-43m", "property": "refractive index and optical absorption", "method": {"name": "r²SCAN+rVV10 by independent particles, moved to HSE06's gap, without excitons, local fields, phonons or spin–orbit coupling", "program": "dft", "known_error": "In our tests on 54 crystals with direct gaps over 1.2 eV, it missed the refractive index measured below the gap by 3% on average, while Abbe numbers were about a quarter too high, and absorption near the edge was often only half the measured."}, "notes": ["The onsets share the error of HSE06's gap. In our tests on 31 oxides and halides of Zn, Cd, Ga, In, Ge, Sn or Sb, HSE06's gap was nearly always narrower than the measured one, by 0.55 eV on average.", "The remaining notes are on the crystal's structure and ground state.", "The gap of a halide in r²SCAN+rVV10 is typically 25 to 35% too narrow, by our tests."], "caution": "Some of these results are doubtful; see the notes after them.", "structure": {"cell": {"a": 11.162}, "sites": [["Li", "4a", 0, 0, 0], ["Li", "16e", 0.6422, 0.6422, 0.6422], ["In", "4c", 0.25, 0.25, 0.25], ["Br", "16e", 0.3814, 0.3814, 0.3814], ["Br", "16e", 0.8709, 0.8709, 0.8709]], "relaxed_in": "r²SCAN+rVV10", "starting_structure": "a calculated one from the Alexandria database"}, "values": {"refractive_index_at_long_wavelengths": 1.84, "electronic_permittivity": 3.37, "refractive_index_at_589_nm": 1.88, "abbe_number": null, "onset_of_direct_absorption_at_1_per_μm_eV": 3.4, "onset_above_band_gap_eV": 0.7, "onset_of_direct_absorption_at_10_per_μm_eV": 4.88, "direct_absorption_at_589_nm_per_μm": 0, "efficiency_of_an_ideal_solar_cell_0.5_μm_thick_by_direct_absorption_percent": 4.3}, "ground_state": {"method": "r²SCAN+rVV10", "program": "dft", "energy_above_hull_meV_per_atom": 47, "magnetic_order": "none"}, "notes_on_the_results": {"notes": ["Every transition is moved up by 0.68 eV, which makes the least direct gap 2.70 eV, as in HSE06. That is also its band gap.", "The transition across r²SCAN+rVV10's least direct gap, at Γ, is weak: its Kane energy 2|p|²/m is 0.52 eV, as a mean over polarisations. That is summed over the 3 transitions within about 0.03 eV of the lowest. The first transition at that point whose mean Kane energy is 1 eV or more lies 0.86 eV higher.", "Direct absorption that is under 1 per μm, but can still matter in a thick piece, begins at the least direct gap of 2.70 eV.", "Up to 10 eV, the mean ε₂, smoothed by 0.1 eV, has peaks of 1.4 at 5.2 eV, 2.5 at 6.7 eV and 6.3 at 9.1 eV.", "The index rises by 0.0419 from 656 to 486 nm, for an Abbe number of 21.1, which doesn't count, since the crystal absorbs at or near those wavelengths.", "Sunlight (AM1.5G) offers 4.0 mA/cm² above the band gap of 2.70 eV, of which a film 500 nm thick on a mirror, with no reflection at its front, absorbs 2.0. With only the radiative loss of a perfect absorber with that gap, a film's efficiency would be 4.3%.", "Spin–orbit coupling, which is left out, narrows the least direct gap by 0.17 eV, and may move the onsets by as much."]}, "run_times": {"this_property": ["HSE06 single point with band energies (14 atoms, 3×3×3 k-mesh, bands at 3 k-points): 71 s on 16 vCPUs (Intel Xeon).", "r²SCAN+rVV10 single point with independent-particle optics (14 atoms, 4×4×4 k-mesh, 106 bands, k·p interpolation between the k-points): 30 s on 4 vCPUs (Intel Xeon).", "r²SCAN+rVV10 single point with independent-particle optics (14 atoms, 4×4×4 k-mesh, 1 k-point for the optics, 25 empty bands): 20 s on 4 vCPUs (Intel Xeon).", "Together these used 22 vCPU-minutes."]}}